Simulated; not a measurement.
{"title": "A matched pair for the selective deposition of HfO₂: HfCl₄, with no inhibitor, on F-covered TiN and on SiO₂", "precursor": "HfCl₄ [hafnium tetrachloride]", "series": ["Selective deposition: HfCl₄ [hafnium tetrachloride], with no inhibitor, on two surfaces. The first is each member in turn, and the second is amorphous SiO₂ with 4.1 OH per nm²", "Selective deposition: each precursor, with no inhibitor, on two surfaces. The first is TiN(111), with a full layer of F in the places of the next N, and the second is amorphous SiO₂ with 4.1 OH per nm²"], "method": "Plane-wave PAW DFT, on periodic slabs. Learned potentials quenched any glass and proposed the poses and paths, and r²SCAN+rVV10 refined the lowest, so it gives the structures, bond lengths and charges. The other functionals' energies are single points on those structures, with hybrids only where the slab has a gap. A lower pose or path may exist, and only a few sorts of first reaction were searched.", "known_errors": "Such calculations failed our test of whether they predict a measured selectivity. A kinetic rule, which we fixed beforehand, turned their energies into a call of growth on one surface, on the other, or with no selectivity. It was right for 22 of 50 published cases (44%), where always saying “no selectivity” is right for 25. Of the 25 selective cases it got 6 and had 3 backwards, and it called 9 of the other 25 selective. Where all the functionals agreed it was right for 19 of 38. On 24 further cases it got 11, as does that same guess. This tests the slabs, the energies and that rule together, and says nothing of any one energy's accuracy. The simpler comparisons of rates that are given here weren't tested themselves, and neither they nor the methods' agreement should be read as a forecast of whether or where a film grows. Each surface is one small, ideal patch, which is taken to stay as it is. A rate is that of the most reactive site that was found, however scarce, so a face with few such sites can seem as reactive as one with many. Steps, grain boundaries, dirt, later reactions, the precursor's decomposition in the gas and the growth of nuclei are left out, so a ratio of first steps' rates isn't a film's selectivity. This method's transition states missed our check against measurements: r²SCAN+rVV10 put 18 of 19, mostly of small molecules on silicon and metals, lower against the gas than experiments do, and was off by 0.38 eV on average (76% of their mean size, or 3.7 decades in a rate at 250 °C), and rev-vdW-DF2 by 0.30 eV (59%). A second check judged r²SCAN+rVV10's mean errors by pass marks that we fixed beforehand. Its measurements are mostly of small molecules, and its desorptions mostly of weakly bound ones, near 200 K. The 55 free-energy barriers to desorption from metals were 22% off, mostly too high, which passes, but is no better than guessing one value for all (rev-vdW-DF2 was 30% off, mostly too low, and misses). Without Au and Ag r²SCAN+rVV10's error is 32%, which would miss. The 31 on bare oxides and graphite were 18% off, which passes (rev-vdW-DF2 was 29% off, and misses). The 20 prefactors of desorption were 1.5 decades off, mostly too high, which only just passes, but is no better than guessing one value for all. The 16 free-energy barriers to a first reaction on metals were 26% off, mostly too low, which misses (rev-vdW-DF2 was 26% off, mostly too low, and misses). The 14 free-energy barriers to a layer's decomposition on metals were 51% off, mostly too high, which misses, and is no better than guessing one value for all (rev-vdW-DF2 was 50% off, and misses). The worst was four times too high, in a perfect layer that left its fragments no free site, and 3 more layers gave no value. The 10 chances that a precursor reacts at a collision were 4.2 decades off, too high in 8, which misses, and is no better than guessing one value for all (rev-vdW-DF2 was 4.0 decades off, too high in 8, and misses). About half of those references are our estimates from the dose that saturates a face, whereas the calculation is for its best site. The 12 chances that H₂ or CH₄ reacts at a collision with a metal were 1.6 decades off, too high in 12, which passes (rev-vdW-DF2 was 1.0 decades off, too high in 10, and passes). The 43 full layers' densities were 27% off, which misses. On metals the outcome was right for 42 of 43 molecules that react on heating, and 18 of 27 that leave whole, which misses. Another 5 of its slowest cases hadn't ended. No rate was checked for a precursor of Mo, Ru or Hf, on a native oxide, or for any precursor on a layer. The SiO₂ slab isn't in its lowest form. The values here count from the slab as it was prepared, unless they say otherwise.", "definitions": "Energies are electronic ones, in eV, with no zero-point term. A binding energy, a top and a reaction energy count from the surface and the molecule apart, and are negative where they lie lower. A reaction's top is its highest saddle, or what stands in for one, and its products may lie higher still. Its barrier is that top above the whole molecule's bound state, as it's given. No barrier was searched between that state and the gas or a path's start, so the desorption barrier is taken as the binding's size. A reaction's values are those of the site where its path was followed, and its product may lie lower at another. A table of the fastest reaction's rates takes each method's own fastest at each temperature. A star marks what is bound to the surface, and ·H a molecule or ligand that has taken up a hydrogen.", "rates": {"about": "Rates are by transition-state theory, from each named method's energies on r²SCAN+rVV10's structures, with a value for each temperature. The spread is the range of the methods' logarithms. rev-vdW-DF2 and optB88-vdW are close kin, so their agreement shows little. Gases are ideal, with their translation, rigid rotation, symmetry number and spin. Calculated vibrations are r²SCAN+rVV10's harmonic ones, of the whole molecule and of the surface's light atoms that it engages. A small imaginary one counts as real, and any under 50 cm⁻¹ is raised to that. Every site is taken to cover 0.2 nm², to match the calculated one, to ignore its neighbours and to trap each molecule that strikes it while it's empty. Desorption follows from that by detailed balance. “At once” marks a constant over kT/h, about 10¹³ s⁻¹, where this theory fails and no spread is given. A reaction's rate is how fast an unreacted site is converted for good, if that were its only reaction. A product can fall back until its by-product leaves, or until a further step uses it up, which is assumed to take a second. Only the time that a site spends unreacted is counted, so a rate can exceed that step's. The rate includes the wait for a molecule, so it can't exceed the collisions, and methods that all reach that limit may still differ on the barrier. Tunnelling, other conformers and a weakly bound molecule's free gliding are left out, so the spread isn't the whole error. These are single steps on an ideal face, and not rates of growth.", "celsius": [150, 250, 350], "pressures_Pa": {"precursor": 10}}, "surfaces": {"F-covered TiN": {"is": "TiN(111), with a full layer of F in the places of the next N", "note": "The full, ordered layer is an idealised ending.", "work_function_eV": {"r²SCAN+rVV10": 4.31}}, "SiO₂": {"is": "amorphous SiO₂ with 4.1 OH per nm²", "note": "This is one patch of 1.5 nm² of one glass, whose sites differ from each other and from other patches'. It has strained small rings, and hollows about 5 Å deep.", "slab's_band_edges_from_the_vacuum_eV": {"r²SCAN+rVV10": {"highest_filled": -8.15, "lowest_empty": -1.93}, "HSE06-D3(BJ)": {"highest_filled": -9.09, "lowest_empty": -1.75}}}}, "precursor_on_the_clean_surfaces": {"F-covered TiN": {"cell": "0.93 nm², 108 atoms before the gas, 3×3 k-points and 570 eV", "whole_molecule": {"held_by": "no bond or hydrogen bond, going by distances", "shortest_distances_Å": {"its Hf to the face's F": 3.47}, "bader_charge_of_the_bound_molecule_e": 0.03, "binding_energy_eV": {"r²SCAN+rVV10": -0.44, "rev-vdW-DF2": -0.34, "optB88-vdW": -0.52, "spread": "0.18 eV (41%)"}, "vibrations": "calculated", "desorption": {"log10_prefactor_per_second_at_250_C": 16.1, "log10_rate_constant_per_second": {"r²SCAN+rVV10": [12.3, 13.0, "at once"], "rev-vdW-DF2": ["at once", "at once", "at once"], "optB88-vdW": [11.3, 12.2, 12.8]}}}, "fastest_reaction_by_r²SCAN+rVV10_at_250_C": {"equation": "F* + HfCl₄ → Cl* + HfFCl₃", "sort": "a swap of its Cl for the face's F", "lengths_at_its_top_Å": {"Hf–Cl, parting": 2.45, "Hf–F, forming": 2.07, "Cl–Ti, forming": 3.02}, "barrier_eV": {"r²SCAN+rVV10": 0.89, "rev-vdW-DF2": 1.14, "optB88-vdW": 1.12, "spread": "0.25 eV (28%)"}, "top_eV": {"r²SCAN+rVV10": 0.45, "rev-vdW-DF2": 0.8, "optB88-vdW": 0.6, "spread": "0.35 eV (78%)"}, "reaction_energy_with_the_by_product_in_the_gas_eV": {"r²SCAN+rVV10": -0.37, "rev-vdW-DF2": -0.32, "optB88-vdW": -0.3, "spread": "0.07 eV (19%)"}, "desorption_barrier_of_the_by_product_eV": {"r²SCAN+rVV10": 0.36, "rev-vdW-DF2": 0.25, "optB88-vdW": 0.4, "spread": "0.15 eV (42%)"}, "vibrations": "calculated", "log10_prefactor_per_second_at_250_C": 11.8}, "log10_rate_of_the_fastest_reaction_per_site_per_second": {"r²SCAN+rVV10": [-6.9, -5.7, -4.9], "rev-vdW-DF2": [-11.1, -9.1, -7.7], "optB88-vdW": [-8.7, -7.1, -6.1], "spread": [4.2, 3.4, 2.8]}}, "SiO₂": {"cell": "1.45 nm², 101 atoms before the gas, 1×1 k-points and 540 eV", "whole_molecule": {"held_by": "2 bonds between its Hf and the face's O and 2 hydrogen bonds between its Cl and the face's H", "shortest_distances_Å": {"its Hf to the face's O": 2.32, "its Cl to the face's H": 2.36}, "its_most_stretched_bond": "Hf–Cl, by 6%", "bader_charge_of_the_bound_molecule_e": -0.04, "binding_energy_eV": {"r²SCAN+rVV10": -1.32, "rev-vdW-DF2": -1.03, "optB88-vdW": -1.28, "HSE06-D3(BJ)": -1.36, "ωB97M-V": -1.44, "spread": "0.41 eV (31%)"}, "vibrations": "calculated", "desorption": {"log10_prefactor_per_second_at_250_C": 17.4, "log10_rate_constant_per_second": {"r²SCAN+rVV10": [3.0, 5.7, 7.6], "rev-vdW-DF2": [6.4, 8.5, 9.9], "optB88-vdW": [3.5, 6.2, 8.0], "HSE06-D3(BJ)": [2.5, 5.4, 7.3], "ωB97M-V": [1.6, 4.6, 6.7], "spread": [4.8, 3.9, 3.2]}}}, "fastest_reaction_by_r²SCAN+rVV10_at_250_C": {"equation": "O–H* + HfCl₄ → O–HfCl₃* + HCl", "sort": "exchange of its Cl with the face's O–H", "lengths_at_its_top_Å": {"O–H, parting": 1.39, "H–Cl, forming": 1.43, "Hf–O, forming": 2.1}, "barrier_eV": {"r²SCAN+rVV10": 0.59, "rev-vdW-DF2": 0.57, "optB88-vdW": 0.59, "HSE06-D3(BJ)": 0.63, "ωB97M-V": 0.72, "spread": "0.15 eV (25%)"}, "top_eV": {"r²SCAN+rVV10": -0.73, "rev-vdW-DF2": -0.47, "optB88-vdW": -0.69, "HSE06-D3(BJ)": -0.73, "ωB97M-V": -0.72, "spread": "0.26 eV (36%)"}, "reaction_energy_with_the_by_product_in_the_gas_eV": {"r²SCAN+rVV10": -0.56, "rev-vdW-DF2": -0.43, "optB88-vdW": -0.59, "HSE06-D3(BJ)": -0.66, "ωB97M-V": -0.67, "spread": "0.24 eV (43%)"}, "desorption_barrier_of_the_by_product_eV": {"r²SCAN+rVV10": 0.5, "rev-vdW-DF2": 0.4, "optB88-vdW": 0.49, "HSE06-D3(BJ)": 0.43, "ωB97M-V": 0.49, "spread": "0.10 eV (20%)"}, "vibrations": "calculated", "log10_prefactor_per_second_at_250_C": 12.5}, "log10_rate_of_the_fastest_reaction_per_site_per_second": {"r²SCAN+rVV10": [4.2, 4.1, 4.0], "rev-vdW-DF2": [4.1, 3.7, 3.1], "optB88-vdW": [4.2, 4.1, 4.0], "HSE06-D3(BJ)": [4.2, 4.1, 4.0], "ωB97M-V": [4.1, 4.1, 4.0], "spread": [0.1, 0.4, 0.9]}}}, "comparison": {"about": "These are calculated steps on ideal slabs, and no forecast of whether or where a film grows, even where the methods agree. A rule that we built on such steps called 22 of 50 published cases of selective deposition rightly (44%), where always saying “no selectivity” gets 25. What follows comes from the same states as the rates above. The precursor's uptake is how often an empty site gains it for at least a second. Where the bound molecule stays that long, every collision is assumed to count, less any that a calculated saddle before that state turns back. Otherwise it's the collisions times the chance of its likeliest reaction that leaves its central atom there. It has a range where a product can fall back or carry that atom off, or where the whole molecule, if it ignored its neighbours, would fill most sites but leaves within a second, as the further step that uses that state up takes a second or no time. Where r²SCAN+rVV10 has a by-product leave within that second, its calculated exit is the further step, and gives no range.", "at_250_C": "By r²SCAN+rVV10, on F-covered TiN the precursor soon desorbs, and has no reaction, as far as our few DFT runs show, that leaves its central atom there. On SiO₂ the precursor is taken up by reacting (O–H* + HfCl₄ → O–HfCl₃* + HCl), at about 10^4 s⁻¹."}, "run_times": {"about": "Measured hours of all the calculations that this pair draws on, most of which other records share. A card is a GPU.", "programs": ["dft", "dft", "PET-MAD-S 1.6.0", "simple-dftd3 1.7"], "r²SCAN+rVV10": {"core_hours": 171.2}, "rev-vdW-DF2": {"core_hours": 16.69}, "optB88-vdW": {"core_hours": 25.81}, "HSE06-D3(BJ)": {"core_hours": 0.09, "card_hours": 0.02}, "ωB97M-V": {"core_hours": 0.2, "card_hours": 0.05}, "searches, and other runs": {"core_hours": 60.39, "card_hours": 0.03}}}